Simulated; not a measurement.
{"formula": "Sr3SbP", "space_group": "P2_1/c", "property": "band gap", "method": {"name": "HSE06, without phonons or spin–orbit coupling, but for the values that name the coupling", "program": "dft", "known_error": "In our tests on 150 semiconductors to which it gave 1 to 4 eV, HSE06 missed the measured gap by 0.3 eV on average, and was up to about 1 eV too narrow in ionic ones."}, "notes": ["The change that spin–orbit coupling makes to the gap is from HSE06 made self-consistent with it.", "Coordinates of k are in the reciprocal axes of the conventional cell."], "caution": "The crystal's structure or ground state is in some doubt; see the notes after the results.", "values": {"band_gap_eV": 1.29, "gap_type": "direct", "valence_top_at": "Γ", "conduction_bottom_at": "Γ", "least_direct_gap_eV": 1.29, "band_gap_with_spin_orbit_eV": 1.28, "least_direct_gap_with_spin_orbit_eV": 1.28}, "structure": {"cell": {"a": 9.192, "b": 8.461, "c": 8.864, "beta": 99.17}, "sites": [["Sr", "4e", 0.0508, -0.0024, 0.2191], ["Sr", "4e", 0.262, 0.6136, 0.081], ["Sr", "4e", 0.3689, 0.2051, 0.9814], ["Sb", "4e", 0.4115, 0.5655, 0.7637], ["P", "4e", 0.0586, 0.218, 0.5105]], "relaxed_in": "r²SCAN+rVV10", "starting_structure": "a calculated one from the Alexandria database"}, "ground_state": {"method": "r²SCAN+rVV10", "program": "dft", "energy_above_hull_meV_per_atom": 43, "band_gap_eV": 1.06, "band_gap_with_spin_orbit_eV": 1.06, "magnetic_order": "none"}, "notes_on_the_results": {"notes": ["The valence bands are as high at a point near k = (0.09, 0, −0.17), to within 0.01 eV.", "The remaining notes are on the crystal's structure and ground state.", "The crystal lies 43 meV per atom above another structure of this formula, one built by analogy with a form of Ca₃SbP, in space group Pnma."]}, "run_times": {"this_property": ["HSE06 single point with band energies (20 atoms, 3×3×3 k-mesh, bands at 11 k-points): 34 s on 32 vCPUs (AMD EPYC).", "HSE06 single point with band energies (20 atoms, 6 k-points, bands at 1 k-point): 13 s on 16 vCPUs (AMD EPYC).", "HSE06+SOC single point with band energies (20 atoms, 6 k-points, bands at 1 k-point): 49 s on 32 vCPUs (AMD EPYC).", "Together these used 48 vCPU-minutes."]}}